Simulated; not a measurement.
{"material": "amorphous Si₇₁B₂₉ oxide", "nominal_atomic_percent": {"B": 10.16, "O": 64.97, "Si": 24.87}, "how_its_cells_were_made": "The learned potential PET-MAD-S 1.6 cooled 6 melts of about 99 atoms (starting temperature 4400 to 4500 K) at 120 K/ps, with its pressure corrected to DFT's, to 45% of their starting temperature, and then to 300 K in a few ps. VASP, in r²SCAN+rVV10 without spin, then relaxed each glass's atoms and volume at 0 K. Springs kept the hot anions from pairing. So fast a quench leaves more disorder than a real glass has, and the composition may really crystallise or unmix.", "cell": "Number 1 of 6. One cell's values scatter about the glass's.", "atoms_in_the_cell": {"B": 10, "O": 65, "Si": 25}, "structure": {"method": "A learned potential's quench, last relaxed in r²SCAN+rVV10 by our DFT code.", "cubic_cell_side_angstrom": 11.327, "positions_angstrom": {"B": [[0.31, 0.14, 4.08], [1.4, 5.47, 1.66], [3.45, 9.87, 0.77], [10.35, 10.48, 10.39], [6.41, 7.09, 8.38], [3.55, 10.32, 9.8], [4.92, 5.72, 1.37], [1.89, 7.84, 0.83], [10.4, 9.55, 4.76], [10.68, 8.48, 0.58]], "O": [[9.61, 6.58, 6.87], [9.55, 1.87, 1.41], [4.83, 2.2, 5.52], [7.97, 2.27, 8.48], [7.87, 11.14, 1.19], [5.23, 6.79, 2.17], [0.72, 8.48, 0.56], [1.58, 3.04, 6.23], [2.04, 6.49, 1.0], [6.85, 6.07, 9.17], [0.19, 10.09, 4.18], [10.27, 8.2, 4.87], [3.99, 9.5, 8.8], [9.4, 10.39, 5.2], [3.41, 2.08, 1.37], [3.52, 3.83, 10.82], [2.68, 7.4, 7.82], [3.39, 1.05, 3.7], [4.3, 4.61, 1.91], [6.74, 8.37, 8.71], [11.26, 10.38, 9.38], [9.13, 1.48, 4.01], [5.8, 4.05, 7.1], [7.63, 1.93, 11.02], [0.78, 6.7, 6.04], [0.88, 0.96, 7.8], [10.0, 9.4, 11.15], [7.34, 10.95, 3.74], [7.77, 0.91, 6.13], [3.54, 5.1, 6.4], [6.07, 9.38, 1.99], [4.07, 8.91, 6.28], [9.13, 8.88, 7.91], [6.82, 9.4, 6.37], [3.54, 2.96, 7.81], [1.73, 9.79, 7.49], [5.07, 10.88, 5.07], [8.45, 4.31, 10.13], [5.22, 5.72, 0.03], [1.77, 4.17, 1.46], [0.43, 5.76, 2.56], [10.2, 5.54, 4.61], [0.16, 7.43, 8.45], [5.66, 8.32, 4.29], [5.68, 6.76, 7.25], [1.5, 5.03, 7.97], [9.71, 0.34, 10.62], [9.19, 5.32, 2.22], [10.73, 3.38, 3.19], [4.31, 5.35, 8.89], [7.86, 6.45, 0.31], [5.7, 1.38, 7.77], [0.52, 0.9, 5.18], [9.97, 7.66, 1.4], [9.33, 6.75, 9.55], [2.42, 11.1, 9.65], [0.05, 0.76, 2.89], [3.18, 10.72, 1.79], [5.96, 3.53, 9.91], [5.5, 0.63, 2.11], [7.56, 10.92, 8.38], [7.69, 7.45, 2.75], [2.9, 0.64, 6.21], [3.03, 8.57, 0.81], [4.17, 10.31, 11.01]], "Si": [[8.69, 0.96, 0.4], [10.55, 6.77, 5.55], [6.69, 10.86, 2.25], [1.22, 10.9, 8.58], [4.09, 0.82, 5.12], [4.86, 5.36, 7.36], [3.89, 0.79, 2.19], [2.49, 4.04, 7.12], [10.47, 4.96, 3.14], [4.98, 2.64, 7.08], [4.79, 4.61, 10.23], [10.2, 1.89, 2.87], [3.25, 3.65, 1.08], [6.15, 7.96, 2.79], [1.47, 1.41, 6.36], [8.67, 6.75, 1.67], [7.3, 1.03, 7.68], [8.13, 5.89, 10.15], [3.12, 8.93, 7.56], [1.29, 6.62, 7.59], [9.88, 7.46, 8.21], [7.5, 3.02, 9.86], [5.43, 9.35, 5.51], [7.58, 9.41, 7.81], [8.4, 0.27, 4.78]]}}, "density": {"method": "The volume that VASP's r²SCAN+rVV10 gave after the learned potential's quench.", "known_error": "It was 4% from the measured density (root mean square) in 45 oxide glasses and dense films.", "g_per_cm3": 2.11}, "thermal_conductivity": {"method": "Calculated by the harmonic theory of Allen and Feldman, in r²SCAN+rVV10 without spin, by our plane-wave PAW DFT code. That relaxed the cell's atoms again at its volume, to 0.003 eV/Å, and found its force constants by perturbation theory, at 500 eV and Γ. They were interpolated to 4×4×4 wavevectors, with the long-ranged forces of the Born charges. A mode's diffusivity sums its couplings to the others by the heat flux, and we gave that sum's delta function a Gaussian's standard deviation of 1.6 meV, which is four spacings of the lower half of the modes. The modes have Bose–Einstein statistics, and the structure is frozen at every temperature. Anharmonicity, the long free paths of sound waves, any electrons' heat and a film's interfaces are left out.", "known_error": "It usually reads low, and it failed its check on films. For about 55 bulk oxide glasses at room temperature, it gave a median 0.8 of the measured value, and 0.65 to 1.1 for eight in ten. About a quarter of those were measured as diffusivities, which we multiplied by our own heat capacities. For 19 oxide and nitride films the median was 0.8 too, but that range was 0.5 to 1.6, and it predicted the changes between one laboratory's films no better than assuming none. In–Zn and In–Ga–Zn oxides read 0.45 to 0.75, and no oxide of Hf or Zr could be checked. Other temperatures are nearly unchecked, and the cold values can be much lower still, as Si₃N₄'s was at 100 K.", "at_300_k_w_per_m_k": 0.801, "along_x_y_and_z_at_300_k_w_per_m_k": [0.663, 0.955, 0.784], "by_temperature_w_per_m_k": {"100 K": 0.386, "150 K": 0.54, "200 K": 0.652, "250 K": 0.736, "300 K": 0.801, "400 K": 0.893, "500 K": 0.953, "600 K": 0.993}}, "dielectric_response": {"method": "Perturbation theory in r²SCAN+rVV10 by our DFT code, on a shifted 2×2×2 mesh, with the ions' part from the harmonic modes at Γ. One soft mode can dominate that part in a cell.", "known_error": "These weren't themselves checked against measurements. In 356 oxide cells both constants were a median 2% above those of a method in VASP, whose static constant erred by about 25% against measured oxides. That one was 1.6 to 1.8 times too high for five of nine films with much La or Zr, and only 0.4 to 0.6 of the four highest measured constants, those of Nb₂O₅, SrTa₂O₆, LaLuO₃ and a bismuth borate.", "electronic_dielectric_constant": 2.13, "static_dielectric_constant": 3.65, "mean_born_charges_e": {"B": 2.22, "O": -1.58, "Si": 3.22}}, "run_times": ["r²SCAN+rVV10 relaxation, perturbation theory with a field and Allen–Feldman sums in our DFT code (100 atoms): 478 s on 16 vCPUs (AMD EPYC)."]}